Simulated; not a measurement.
{"formula": "Y2Si(PO4)2(P2O7)", "space_group": "P2_12_12", "property": "band gap", "method": {"name": "HSE06, without phonons or spin–orbit coupling, but for the values that name the coupling", "program": "dft"}, "notes": ["Coordinates of k are in the reciprocal axes of the conventional cell.", "The remaining notes are on the crystal's structure and ground state.", "A crystal with this formula and space group has been made, but this one began from another, predicted structure, and needn't have the same arrangement of atoms."], "structure": {"cell": {"a": 7.007, "b": 16.355, "c": 5.46}, "sites": [["Y", "4c", 0.0938, 0.2837, 0.1324], ["Si", "2a", 0, 0, 0.5374], ["P", "4c", 0.088, 0.1692, 0.686], ["P", "4c", 0.1349, 0.4273, 0.6508], ["O", "2b", 0, 0.5, 0.5705], ["O", "4c", 0.0773, 0.7922, 0.8308], ["O", "4c", 0.0718, 0.0726, 0.7177], ["O", "4c", 0.0931, 0.3982, 0.9035], ["O", "4c", 0.087, 0.1856, 0.4152], ["O", "4c", 0.1225, 0.3655, 0.4514], ["O", "4c", 0.1645, 0.97, 0.3504], ["O", "4c", 0.2354, 0.6986, 0.1749]], "relaxed_in": "r²SCAN", "starting_structure": "a calculated one from the Open Quantum Materials Database"}, "values": {"band_gap_eV": 7.56, "gap_type": "indirect", "valence_top_at": "zone-boundary point k = (0, 0, 0.5)", "conduction_bottom_at": "Γ", "least_direct_gap_eV": 7.72, "least_direct_gap_at": "Γ", "band_gap_with_spin_orbit_eV": 7.56}, "ground_state": {"method": "r²SCAN", "program": "dft", "energy_above_hull_meV_per_atom": 11, "band_gap_eV": 6.42, "magnetic_order": "none"}, "notes_on_the_results": {"notes": ["Spin–orbit coupling doesn't change the gap in r²SCAN on this structure, and so is taken not to change HSE06's."], "on_the_method": {"known_error": "In our tests on 19 crystals other than halides to which it gave over 6 eV, HSE06 missed the measured gap, mostly an edge of absorption, by 0.65 eV on average, and was usually too narrow."}}, "run_times": {"this_property": ["HSE06 single point with band energies (44 atoms, 12 k-points, bands at 7 k-points): 69 s on 16 vCPUs (AMD EPYC).", "r²SCAN+SOC single point with band energies (44 atoms, 18 k-points, with a search for the band edges over many further k-points): 4.2 min on 16 vCPUs (AMD EPYC).", "Together these used 86 vCPU-minutes.", "Of these, the runs added for a study of the band edges with spin–orbit coupling (methods run: r²SCAN+SOC) used 67 vCPU-minutes.", "A calculation may also rest on runs that weren't added for it."]}}